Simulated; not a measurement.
{"formula": "KSr2BiF8", "space_group": "I4/mmm", "property": "effective masses", "method": {"name": "r²SCAN without spin–orbit coupling or phonons, as the bare bands' conductivity masses, averaged over each edge's carriers at 300 K", "program": "The DFT code and BoltzTraP2 26.3.1"}, "notes": ["A carrier's mass is the harmonic mean over directions.", "The distance to the next band is the least at one k-point, among the states within 0.1 eV of the edge.", "Spin–orbit coupling on its heavy atoms can change the masses markedly.", "Coordinates of k are in the reciprocal axes of the conventional cell.", "The remaining notes are on the crystal's structure and ground state.", "Without spin–orbit coupling, the gap in r²SCAN of a compound of Pb, Bi or Po can be far wider than the real one, as it is in PbTe and Bi₂Te₃.", "With spin–orbit coupling a gap in r²SCAN is usually too narrow, so it needn't be nearer the real one than the gap without."], "caution": "Some of these results are doubtful; see the notes after them.", "structure": {"cell": {"a": 5.855, "c": 11.368}, "sites": [["K", "2a", 0, 0, 0], ["Sr", "4d", 0, 0.5, 0.25], ["Bi", "2b", 0, 0, 0.5], ["F", "16m", 0.2312, 0.2312, 0.3746]], "relaxed_in": "r²SCAN", "starting_structure": "a calculated one, made by putting other elements into a structure from the Materials Project or the Crystallography Open Database and relaxing it with the learned potential PET-OMat"}, "values": {"electron_mass_mₑ": 2.2, "electron_masses_by_direction_mₑ": {"in the ab plane": 1.6, "along c": 9.2}, "electron_density_of_states_mass_mₑ": 5.9, "effective_density_of_conduction_states_at_300_K_per_cm3": 3.6e+20, "conduction_bottom_at": "zone-boundary point k = (0.5, 0, 0.5)", "distance_to_the_next_conduction_band_eV": 0.44, "hole_mass_mₑ": 5.2, "hole_masses_by_direction_mₑ": {"in the ab plane": 3.6, "along c": 44}, "hole_density_of_states_mass_mₑ": 8.0, "effective_density_of_valence_states_at_300_K_per_cm3": 5.6e+20, "valence_top_at": "zone-boundary point k = (0.5, 0.5, 0.5)", "distance_to_the_next_valence_band_eV": 1.13}, "ground_state": {"method": "r²SCAN", "program": "dft", "energy_above_hull_meV_per_atom": 9, "magnetic_order": "none"}, "notes_on_the_results": {"on_the_method": {"known_error": "We have no test on bands as narrow as its holes', whose masses depend strongly on the functional, and whose real carriers often hop as small polarons."}}, "run_times": {"this_property": ["r²SCAN single point with band energies (12 atoms, 75 k-points, bands at 30 k-points): 14 s on 4 vCPUs (Intel Xeon).", "r²SCAN single point with band energies, 4 runs (12 atoms, 75 k-points): from 6 s (bands at 190 k-points) to 29 s (bands at 320 k-points) on 16 vCPUs, summing to 61 s.", "BoltzTraP2, band interpolation and Boltzmann transport (12 atoms, 3 bands, 438 irreducible k-points): 4 s on 4 vCPUs (Intel Xeon).", "Together these used 17 vCPU-minutes."]}}